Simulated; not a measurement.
{"formula": "YbAu3", "space_group": "Pmmn", "property": "Bader charges", "method": {"name": "r²SCAN, with Bader's analysis of the density", "program": "our DFT code", "known_error": "In our tests on over 100 crystals, our DFT code's and VASP's mean charges of an element differed by 0.01 e in the median, and by about 0.3 e at most, in perchlorates, where our DFT code's match a calculation with all the electrons."}, "notes": ["A Bader charge is not an oxidation state: in a salt it's usually smaller, and in an alloy it also counts how the atoms share the space.", "Our own script averages the atoms' charges, and gives any maximum of the density on a bond between two like atoms of a non-metal or metalloid to those atoms.", "Electrons between the atoms, as in an electride, count as an atom's unless the density has a maximum there.", "The values leave out spin–orbit coupling.", "The remaining notes are on the crystal's structure and ground state.", "r²SCAN binds trivalent Yb too weakly, by about 0.6 eV for each Yb atom beyond its usual error, and divalent YbCl₂ by 0.4, in our tests against measurement. It also puts Yb's filled 4f levels too high, which narrows the gap of a compound of divalent Yb or closes it."], "caution": "The crystal's structure or ground state is in some doubt; see the notes after the results.", "values": {"mean_charges_e": {"Yb": 1.57, "Au": -0.52}, "mean_basin_volumes_Å3": {"Yb": 14.1, "Au": 21.5}}, "structure": {"origin_choice": 2, "cell": {"a": 4.963, "b": 6.095, "c": 5.191}, "sites": [["Yb", "2a", 0.25, 0.25, 0.1598], ["Au", "2b", 0.25, 0.75, 0.177], ["Au", "4e", 0.25, -0.0041, 0.6659]], "relaxed_in": "r²SCAN", "starting_structure": "a measured one from the Crystallography Open Database"}, "ground_state": {"method": "r²SCAN", "program": "our DFT code", "energy_above_hull_meV_per_atom": 0, "magnetic_order": "antiferromagnetic", "kind_of_order_is_decided_in_this_method": false}, "notes_on_the_results": {"notes": ["The remaining notes are on the crystal's structure and ground state.", "Learned potentials relaxed some other structures of this formula and put them higher, and DFT didn't calculate them, so one may still be lower.", "The magnetic order is undecided, since the lowest states are too close to rank with confidence. DFT often gives a metal weak moments that the real one lacks, so this one's may not be real.", "Spin–orbit coupling takes the ground state's density of states at the Fermi level from 1.21 to 2.06 per eV per atom. So large a change may come from a sharp peak, and is then unreliable."]}, "run_times": {"this_property": ["Our DFT code, r²SCAN single point with Bader charges (16 atoms, 288 k-points, spin-polarised): 2.8 min on 16 vCPUs (AMD EPYC)."]}}